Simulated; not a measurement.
{"formula": "Sr2NiGe", "space_group": "R3m", "property": "band gap", "method": {"name": "HSE06, without phonons or spin–orbit coupling", "program": "dft", "known_error": "In our tests HSE06 closed several narrow gaps, of up to 0.3 eV, and an optical one of 0.75 eV. A zero can also be false where the real crystal has a lower symmetry."}, "values": {"band_gap_eV": 0.0}, "structure": {"cell": {"a": 4.198, "c": 24.431}, "sites": [["Sr", "3a", 0, 0, 0], ["Sr", "3a", 0, 0, 0.1671], ["Ni", "3a", 0, 0, 0.4168], ["Ge", "3a", 0, 0, 0.7502]], "relaxed_in": "r²SCAN+rVV10", "starting_structure": "a calculated one from the Alexandria database"}, "ground_state": {"method": "r²SCAN+rVV10", "program": "dft", "energy_above_hull_meV_per_atom": 90, "band_gap_eV": 0.0, "magnetic_order": "none"}, "run_times": {"this_property": ["HSE06 single point with band energies (4 atoms, 196 k-points, bands at 5 k-points): 30 s on 16 vCPUs (AMD EPYC)."]}}